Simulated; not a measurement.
{"formula": "CaPdSi", "space_group": "P2_1/c", "property": "plasma frequency and Fermi velocity", "method": {"name": "r²SCAN", "program": "The DFT code and BoltzTraP2 26.3.1", "known_error": "In our tests on 28 metals, its plasma frequencies missed the measured ones by 13% in the median and were mostly too high, most of all in the magnets Fe and FeSn, at 1.7 and 2.6 times the measured."}, "notes": ["BoltzTraP2 interpolated the bands from 660 irreducible k-points. The sums over the Fermi surface are at 300 K, without spin–orbit coupling. The plasma frequency is Drude's, unscreened. All electrons are taken to have one mean free path λ, which isn't calculated. Correlations that make electrons heavier are left out."], "caution": "The crystal's structure or ground state is in some doubt; see the notes after the results.", "values": {"plasma_frequency_eV": 2.86, "rms_fermi_velocity_1e5_m_per_s": 4.08, "resistivity_times_mean_free_path_1e-16_ohm_m2": 26.7, "lowest_plasma_frequency_eV": 2.53, "highest_plasma_frequency_eV": 3.14, "resistivity_times_mean_free_path_along_best_axis_1e-16_ohm_m2": 23.0, "resistivity_times_mean_free_path_along_worst_axis_1e-16_ohm_m2": 34.1}, "structure": {"cell": {"a": 5.883, "b": 5.756, "c": 7.765, "beta": 116.55}, "sites": [["Ca", "4e", 0.2039, 0.1286, 0.3847], ["Pd", "4e", 0.3861, 0.6122, 0.312], ["Si", "4e", 0.2186, 0.619, 0.5465]], "relaxed_in": "r²SCAN", "starting_structure": "a calculated one from the Materials Project"}, "ground_state": {"method": "r²SCAN", "program": "dft", "energy_above_hull_meV_per_atom": 7, "magnetic_order": "none"}, "notes_on_the_results": {"notes": ["The plasma frequency is 3.14 eV at 12° from a, 2.89 along b and 2.53 at 12° from the normal to the ab plane, with a root mean square of 2.86.", "The resistivity times λ is 23.0 × 10⁻¹⁶ Ω m² at 7° from a, 25.3 along b and 34.1 at 7° from the normal to the ab plane, with a harmonic mean of 26.7.", "The remaining notes are on the crystal's structure and ground state.", "Learned potentials relaxed some other structures of this formula and put them higher, and DFT didn't calculate them, so one may still be lower."]}, "run_times": {"this_property": ["r²SCAN single point with band energies, 5 runs (12 atoms, 200 k-points): from 12 s (bands at 248 k-points) to 41 s (bands at 660 k-points) on 16 vCPUs (AMD EPYC), summing to 97 s.", "BoltzTraP2, band interpolation and Boltzmann transport, 3 runs (12 atoms, 4 bands): from 3 s (93 irreducible k-points) to 3 s (660 irreducible k-points) on 4 vCPUs (Intel Xeon), summing to 9 s.", "Together these used 26 vCPU-minutes."]}}